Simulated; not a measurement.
{"material": "amorphous SiO₂/largely crystalline HfO₂ with an oxide layer of V, at 3.6×10¹⁴ cations/cm²", "family": "thinner and thicker dipole layers between amorphous silica and largely crystalline hafnia", "design": {"dopant": "V", "codopant": null, "share": 50, "cations": 4}, "added_cations_1e14_per_cm2": {"V": 3.63}, "method": "Learned potentials made this structure. NEP89 quenched the two films, and PET-MAD relaxed them, and then, with every mass set to 25 u, melted the middle of the stack at 5000 K, held it at 3200 K for 4.5 ps, cooled it to 1400 K in 9 ps and then to 100 K, and relaxed it. r²SCAN at 500 eV (PAW, Γ point, dipole correction) then relaxed it for up to 12 steps, towards 0.12 eV/Å. Atoms tagged 0 stayed where the potentials put them, and those tagged 2 moved as one body. The undoped stacks' and crystalline oxides' values were calculated beforehand in the DFT code, with the same PAW files. A threshold shift is the vacuum step of a blank, which is the same stack with a layer of HfO₂, less this stack's. The blank's layer has as many cations as this one. What HSE06 adds to the blank is taken from a blank with eight. No cell was tested for whether bonds still join the silica to the hafnia.", "check_against_measurements": "At this dose the method failed its check. With La, Al and Y, mean shifts from the blank were 0.165 V off, where predicting no shift gives 0.166, though the three came out in the measured order. From the stack with no layer, which wasn't the check's zero, they were 0.05 V off. The measured values were interpolated or scaled from other doses, and the other elements and quantities are unchecked at this one. No measured shift was compared for V.", "limits": "There is no silicon channel, gate metal or fixed charge, and the layer was put at the interface by hand. The potentials have no explicit long-range electrostatics. PET-MAD's energies favour large dipoles more than r²SCAN's do, so it probably exaggerates differences between layers. The slab's free faces can set its gap. The melt's height is fixed by an assumed volume for each oxide, which the added thickness mostly repeats.", "note": "This is one small glass. Its step scatters from glass to glass by 0.6 to 1.2 V, depending on the layer, so only the mean of many is a prediction. A state's shares are as the DFT code divides it among the atoms, and another division would give other shares.", "zero_of_the_shifts": "The blank only adds HfO₂ to HfO₂, which should shift nothing, yet its vacuum step lies 0.21 ± 0.05 V from that of the stack with no layer, for an unknown cause. So the zero of these shifts is unsure by about that much, and those from the blank were mostly more negative than the measured ones. This layer's mean shift is negative from the blank and positive from the stack with no layer, so the calculation doesn't show which way it moves a threshold.", "threshold_shift_of_all_cells_V": {"mean": -0.183, "standard_error": 0.064, "cells": 127, "mean_from_the_stack_with_no_layer": 0.032}, "r2SCAN": {"vacuum_step_hafnia_less_silica_eV": -1.588, "slab_gap_eV": 2.497, "highest_filled_state_shares": {"Si": 0.0, "O": 0.94, "Hf": 0.05, "V": 0.0}, "lowest_empty_state_shares": {"Si": 0.0, "O": 0.27, "Hf": 0.04, "V": 0.68}, "threshold_shift_V": 0.147, "largest_force_left_eV_per_angstrom": 0.099, "dopants": {"V": {"effective_coordination_number": 4.16, "oxygen_bond_angstrom": 1.737, "share_of_its_oxygens_on_Si": 0.06, "share_of_its_oxygens_on_Hf": 0.94}}, "Si_O_Si_bridges": 45, "oxygens_on_one_Si": 6, "O_O_bonds": 0}, "structure_from_the_learned_potentials": {"cell_angstrom": [10.5, 10.5, 28.0], "elements": "Si Si Si O O Si O Si O O O O O Si O Si O Si O O O Si O O Si O O O O O Si Si Si O Si Si O Si O O O O Si O Si O O O O O Si Si O O O Si Si O O O Si O O Si O O O O O O O O O O Hf O Hf Hf Hf O O Hf O O O O O O Hf Hf O Hf Hf O O Hf Hf O O Hf Hf Hf O O O Hf O Hf O Hf Hf O O O O O Hf O O Hf O O O O O O O O O O Hf O O O O O Hf O O Hf O O O Hf O O V O V O O V O O O O O V", "tags": "01111111100001010101110111110010001100111110011111000000000100001001011121112222112112211221212212122121211122121112112211112121121122212122222111111111111111", "positions_angstrom": [[6.223, 4.49, 6.43], [6.519, 4.194, 9.545], [8.792, 2.654, 10.71], [4.326, 3.191, 12.323], [6.255, 6.92, 17.585], [1.478, 5.724, 10.578], [0.854, 5.12, 9.224], [10.399, 6.234, 13.221], [0.466, 5.601, 11.846], [4.187, 0.811, 5.78], [7.568, 8.087, 5.882], [6.368, 3.982, 7.958], [7.666, 4.291, 5.682], [4.544, 7.815, 12.158], [9.73, 7.758, 7.363], [5.052, 2.019, 11.347], [4.166, 2.169, 7.974], [6.57, 10.003, 12.037], [9.373, 4.705, 7.617], [9.153, 2.497, 12.268], [0.084, 8.764, 16.123], [2.332, 9.95, 12.698], [4.89, 8.663, 6.235], [1.037, 6.938, 14.143], [8.718, 8.226, 11.699], [6.006, 5.683, 9.813], [7.598, 7.48, 10.771], [6.521, 9.834, 10.424], [3.679, 10.112, 8.073], [10.27, 10.38, 7.09], [7.401, 0.052, 9.266], [9.988, 9.17, 8.104], [6.169, 7.696, 6.69], [6.127, 0.39, 8.255], [6.257, 7.282, 9.839], [3.647, 4.816, 12.353], [9.416, 6.224, 5.333], [9.2, 7.764, 5.828], [10.138, 3.0, 9.916], [2.856, 4.94, 10.954], [3.218, 8.562, 12.695], [10.044, 8.489, 10.812], [1.078, 8.704, 10.31], [8.571, 9.499, 8.781], [10.389, 3.931, 8.629], [4.876, 7.788, 10.567], [8.096, 1.358, 9.957], [7.942, 3.994, 10.284], [1.86, 7.292, 10.426], [8.126, 9.618, 12.351], [9.216, 4.729, 5.987], [3.746, 9.859, 6.453], [6.428, 7.874, 8.314], [5.076, 3.48, 5.825], [2.205, 9.547, 5.913], [0.645, 10.102, 5.757], [0.906, 2.618, 6.088], [0.977, 9.071, 8.724], [0.717, 1.18, 5.285], [5.68, 3.03, 10.274], [3.995, 2.358, 6.354], [5.842, 6.102, 6.392], [2.51, 2.918, 5.962], [4.596, 0.791, 8.736], [4.281, 0.989, 10.331], [0.59, 2.769, 7.708], [10.373, 3.712, 5.411], [1.719, 9.898, 11.179], [10.183, 8.895, 5.062], [1.808, 6.72, 16.856], [6.027, 1.054, 12.281], [4.487, 6.204, 12.617], [9.694, 4.516, 21.116], [5.72, 3.399, 18.621], [9.573, 2.697, 14.235], [2.646, 9.022, 15.881], [0.945, 0.382, 21.409], [6.194, 8.29, 22.506], [2.69, 3.043, 22.508], [6.194, 9.764, 21.117], [2.394, 0.829, 16.984], [9.617, 7.346, 18.853], [6.194, 1.791, 20.923], [1.208, 9.912, 13.847], [9.344, 6.245, 17.053], [4.442, 1.747, 22.881], [0.944, 1.752, 22.881], [8.176, 0.545, 19.346], [4.038, 9.984, 17.32], [9.694, 3.045, 22.508], [2.695, 9.766, 21.122], [2.406, 2.022, 18.67], [6.191, 3.042, 22.508], [4.2, 5.91, 19.232], [0.944, 7.0, 22.882], [9.697, 8.294, 22.51], [4.7, 4.758, 17.719], [2.694, 1.794, 20.923], [6.73, 1.652, 16.63], [4.444, 0.38, 21.408], [4.442, 5.628, 21.401], [9.615, 4.349, 18.261], [6.197, 7.04, 20.919], [4.663, 2.631, 15.183], [7.94, 1.747, 22.879], [0.656, 0.264, 15.611], [4.229, 0.984, 18.944], [2.322, 7.099, 18.818], [7.945, 6.997, 22.875], [0.943, 5.633, 21.405], [6.483, 1.61, 18.708], [0.94, 4.194, 22.935], [5.18, 8.87, 15.924], [8.429, 2.797, 18.676], [0.484, 2.94, 18.668], [4.442, 4.188, 22.929], [8.339, 5.41, 15.604], [3.102, 3.641, 17.755], [9.7, 1.796, 20.924], [2.695, 8.292, 22.508], [9.198, 7.282, 12.916], [7.466, 3.068, 14.317], [6.536, 4.436, 16.334], [5.707, 8.822, 12.753], [7.942, 4.189, 22.93], [0.846, 8.346, 18.95], [9.696, 9.766, 21.121], [5.98, 10.026, 18.16], [8.048, 8.463, 19.113], [6.193, 4.514, 21.116], [6.156, 8.255, 19.066], [3.866, 8.512, 18.572], [4.445, 6.995, 22.875], [2.693, 7.043, 20.921], [9.705, 7.046, 20.922], [9.463, 0.892, 14.816], [7.943, 5.628, 21.404], [6.949, 6.786, 14.941], [2.691, 4.516, 21.12], [7.944, 0.378, 21.408], [4.446, 9.437, 22.933], [7.943, 9.438, 22.934], [0.946, 9.442, 22.938], [3.016, 2.517, 14.068], [8.373, 5.625, 19.301], [0.87, 0.657, 19.359], [5.647, 7.236, 15.973], [0.731, 5.72, 19.214], [9.747, 1.39, 18.842], [1.154, 2.232, 14.716], [3.144, 0.854, 12.95], [1.43, 7.854, 15.657], [4.394, 6.106, 15.996], [9.95, 0.808, 17.312], [9.299, 3.736, 16.249], [9.627, 5.043, 14.044], [2.703, 4.426, 13.598], [6.35, 2.884, 15.563]]}, "structure_after_r2SCAN": {"cell_angstrom": [10.5, 10.5, 28.0], "elements": "Si Si Si O O Si O Si O O O O O Si O Si O Si O O O Si O O Si O O O O O Si Si Si O Si Si O Si O O O O Si O Si O O O O O Si Si O O O Si Si O O O Si O O Si O O O O O O O O O O Hf O Hf Hf Hf O O Hf O O O O O O Hf Hf O Hf Hf O O Hf Hf O O Hf Hf Hf O O O Hf O Hf O Hf Hf O O O O O Hf O O Hf O O O O O O O O O O Hf O O O O O Hf O O Hf O O O Hf O O V O V O O V O O O O O V", "tags": "01111111100001010101110111110010001100111110011111000000000100001001011121112222112112211221212212122121211122121112112211112121121122212122222111111111111111", "positions_angstrom": [[6.223, 4.49, 6.43], [6.495, 4.168, 9.546], [8.767, 2.63, 10.649], [4.276, 3.084, 12.348], [5.899, 6.397, 17.419], [1.444, 5.637, 10.532], [0.911, 5.097, 9.122], [10.195, 5.932, 13.056], [0.298, 5.395, 11.663], [4.187, 0.811, 5.78], [7.568, 8.087, 5.882], [6.368, 3.982, 7.958], [7.666, 4.291, 5.682], [4.516, 7.697, 12.15], [9.73, 7.758, 7.363], [5.053, 1.966, 11.362], [4.166, 2.169, 7.974], [6.544, 9.909, 12.031], [9.373, 4.705, 7.617], [9.062, 2.36, 12.194], [-0.214, 8.295, 15.849], [2.294, 9.792, 12.668], [4.89, 8.663, 6.235], [0.914, 6.576, 13.917], [8.682, 8.122, 11.666], [5.954, 5.646, 9.804], [7.574, 7.426, 10.703], [6.518, 9.803, 10.415], [3.679, 10.112, 8.073], [10.27, 10.38, 7.09], [7.389, 0.03, 9.254], [9.988, 9.17, 8.104], [6.169, 7.696, 6.69], [6.127, 0.39, 8.255], [6.221, 7.239, 9.811], [3.566, 4.683, 12.356], [9.416, 6.224, 5.333], [9.2, 7.764, 5.828], [10.142, 3.014, 9.925], [2.802, 4.845, 10.947], [3.189, 8.425, 12.692], [10.028, 8.422, 10.823], [1.055, 8.632, 10.294], [8.571, 9.499, 8.781], [10.389, 3.931, 8.629], [4.842, 7.722, 10.558], [8.077, 1.36, 9.88], [7.933, 3.989, 10.258], [1.811, 7.209, 10.439], [8.094, 9.496, 12.347], [9.216, 4.729, 5.987], [3.746, 9.859, 6.453], [6.428, 7.874, 8.314], [5.076, 3.48, 5.825], [2.205, 9.547, 5.913], [0.645, 10.102, 5.757], [0.906, 2.618, 6.088], [0.977, 9.071, 8.724], [0.717, 1.18, 5.285], [5.684, 3.008, 10.317], [3.995, 2.358, 6.354], [5.842, 6.102, 6.392], [2.51, 2.918, 5.962], [4.596, 0.791, 8.736], [4.278, 0.967, 10.329], [0.59, 2.769, 7.708], [10.373, 3.712, 5.411], [1.741, 9.816, 11.136], [10.183, 8.895, 5.062], [1.388, 6.07, 16.674], [5.994, 0.962, 12.298], [4.417, 6.079, 12.619], [9.222, 3.801, 20.922], [5.17, 2.654, 18.386], [9.442, 2.382, 14.162], [2.385, 8.361, 15.741], [0.473, -0.334, 21.215], [5.722, 7.574, 22.312], [2.218, 2.328, 22.314], [5.722, 9.048, 20.923], [1.964, 0.18, 16.812], [9.166, 6.716, 18.702], [5.722, 1.076, 20.729], [1.101, 9.659, 13.728], [8.931, 5.727, 16.904], [3.97, 1.031, 22.687], [0.472, 1.036, 22.687], [7.75, -0.127, 19.143], [3.628, 9.326, 17.187], [9.222, 2.33, 22.314], [2.223, 9.051, 20.928], [1.939, 1.334, 18.518], [5.719, 2.326, 22.314], [3.711, 5.16, 19.0], [0.472, 6.284, 22.688], [9.225, 7.578, 22.316], [4.17, 4.012, 17.467], [2.222, 1.078, 20.729], [6.433, 1.118, 16.388], [3.972, -0.336, 21.214], [3.97, 4.912, 21.208], [9.191, 3.714, 18.114], [5.725, 6.324, 20.725], [4.375, 2.531, 15.282], [7.468, 1.031, 22.685], [0.308, -0.219, 15.436], [3.727, 0.247, 18.81], [1.887, 6.415, 18.635], [7.473, 6.281, 22.681], [0.471, 4.917, 21.211], [6.096, 0.952, 18.476], [0.468, 3.478, 22.741], [4.826, 8.234, 15.75], [7.967, 2.151, 18.474], [0.026, 2.272, 18.56], [3.97, 3.472, 22.735], [8.026, 4.919, 15.388], [2.546, 2.952, 17.539], [9.228, 1.08, 20.731], [2.223, 7.576, 22.314], [9.062, 7.066, 12.829], [7.26, 2.925, 14.267], [6.374, 3.922, 16.432], [5.679, 8.717, 12.732], [7.47, 3.474, 22.737], [0.42, 7.672, 18.768], [9.224, 9.051, 20.927], [5.575, 9.417, 17.959], [7.611, 7.834, 19.047], [5.721, 3.798, 20.922], [5.732, 7.641, 18.933], [3.456, 7.836, 18.424], [3.973, 6.279, 22.681], [2.221, 6.328, 20.727], [9.233, 6.33, 20.728], [9.21, 0.552, 14.598], [7.471, 4.913, 21.21], [6.592, 6.19, 14.756], [2.219, 3.8, 20.926], [7.472, -0.338, 21.214], [3.974, 8.721, 22.739], [7.47, 8.723, 22.74], [0.474, 8.726, 22.744], [2.792, 2.359, 14.055], [7.918, 4.966, 19.116], [0.4, -0.042, 19.158], [5.288, 6.616, 15.816], [0.282, 5.045, 19.037], [9.298, 0.73, 18.66], [0.938, 1.94, 14.621], [3.074, 0.691, 13.004], [1.126, 7.29, 15.52], [4.046, 5.454, 15.86], [9.491, 0.207, 17.115], [9.095, 3.261, 16.09], [9.447, 4.75, 13.9], [2.539, 4.255, 13.527], [6.139, 2.508, 15.498]]}, "run_times": ["melt and quench of 2 cells with the learned potential PET-MAD, 64 runs (158 atoms): 4,164 to 5,514 s each on 4 vCPUs (AMD EPYC).", "r²SCAN relaxation, 128 runs (158 atoms): 107 to 878 s each on 16 vCPUs (AMD EPYC, Intel Xeon).", "HSE06 single point, 4 runs (158 atoms): 490 to 1,251 s each on 16 vCPUs (AMD EPYC, Intel Xeon)."]}